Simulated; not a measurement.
{"formula": "Sr2Ag4Zn3Sn", "space_group": "P-4m2", "property": "optical response and colour of a metal", "method": {"name": "r²SCAN", "program": "dft", "known_error": "In our tests on 21 metals, its reflectance near 633 nm missed the measured one by 4 percentage points in the median, but by 19 to 28 in copper, TiN and AuAl₂, and in an earlier test by 38 in VN."}, "notes": ["The spectrum is that of independent particles, without local fields or spin–orbit coupling. The free electrons' damping isn't calculated, but taken as 0.1 eV. The transitions between bands are smeared by 0.1 eV, and their lifetimes, which would smooth peaks and dips, are left out.", "A reflectance is a flat surface's at normal incidence, and the colour is that of its mirror reflection in daylight. They and ε are means over polarisations. The film is free-standing and has that mean ε, and the sunlight is AM1.5G. The sphere is far smaller than the wavelength, and a value for a range is a mean over photon energy.", "r²SCAN puts the filled d bands of Ag too high, so any transitions from them begin too low, in a true metal by some tenths of an eV.", "The lowest plasmon is taken as the first energy at which ε₁ rises through zero with an ε₂ under 2, or under 5 if that zero is sharp. The strongest peak of energy loss can lie far higher. Over 8 eV ε₁ often grazes zero, so the plasmon can be many eV wide, and another zero could have counted. Its energy hasn't been tested against measurement."], "structure": {"cell": {"a": 4.492, "c": 11.159}, "sites": [["Sr", "2g", 0, 0.5, 0.2459], ["Ag", "1a", 0, 0, 0], ["Ag", "1b", 0.5, 0.5, 0], ["Ag", "2g", 0, 0.5, 0.6459], ["Zn", "1c", 0.5, 0.5, 0.5], ["Zn", "2g", 0, 0.5, 0.8773], ["Sn", "1d", 0, 0, 0.5]], "relaxed_in": "r²SCAN", "starting_structure": "a calculated one from the Alexandria database"}, "values": {"unscreened_plasma_energy_of_free_electrons_eV": 4.67, "least_unscreened_plasma_energy_over_polarisations_eV": 3.67, "polarisation_of_plasmon_and_onset": "across c", "lowest_plasmon_eV": 9.72, "interband_onset_eV": null, "reflectance_percent": {"450 nm": 74, "550 nm": 79, "633 nm": 79, "650 nm": 79}, "permittivity_at_633_nm": {"ε1": -20, "ε2": 14}, "interband_ε2": {"0.5 eV": 88, "0.75 eV": 54, "1 eV": 36, "1.25 eV": 37, "1.5 eV": 29, "2 eV": 12, "3 eV": 3.4, "5 eV": 4.0}, "plasmonic_quality_−ε1/ε2_at_633_nm": 1.4, "colour_CIELAB": {"L*": 91, "a*": -1, "b*": 4, "C*": 4}, "sunlight_absorbed_by_an_opaque_piece_percent": 25, "daylight_through_a_10_nm_film_percent": 32, "width_of_hyperbolic_range_eV": 0.0, "absorption_of_a_small_sphere_in_water_um2_per_um3": {"400 to 700 nm": 25, "700 to 1350 nm": 3.5}, "mean_interband_ε2_from_800_to_2500_nm": 45}, "ground_state": {"method": "r²SCAN", "program": "dft", "energy_above_hull_meV_per_atom": 82, "magnetic_order": "none"}, "notes_on_the_results": {"notes": ["The free electrons' plasma energy is 4.67 eV (5.1 across c and 3.7 along c). The plasmon is given for light polarised across c, where the crystal conducts best. With the transitions between bands, the lowest plasmon lies at 9.72 eV, where that polarisation's ε₁ rises through zero and ε₂, with the free electrons' part, is 1.2.", "Up to 8 eV, the mean ε₂ of the transitions between bands has a local peak of 4.5 at 5.5 eV. For light polarised across c, the ε₂ of the transitions between bands is already over 1 at 0.3 eV, the lowest energy that is looked at, so no onset is given. A clear window, in which it stays under 1 just above the plasmon, is looked for only where the plasmon lies under 5 eV.", "At 633 nm, depending on the polarisation, it reflects 78% across c and 80% along c, a contrast of 2 points.", "Between 0.5 and 5 eV, a small sphere of it in water absorbs with its most prominent peak at 3.53 eV, where its cross-section for each volume is 115 μm² per μm³ and ε is −3.4 + 2.8i for the polarisation that absorbs most. The sphere's plasmon needs ε₁ near −3.5 and a small ε₂.", "From 3.65 eV to 3.88 eV, ε₁ is negative for one polarisation and positive for another. But to count as hyperbolic it has to be larger in size than ε₂ in both, and no such range is 0.05 eV wide. Within that stretch it comes nearest at 3.72 eV, where ε is −2.4 + 2.7i across c and 0.61 + 4.6i along c."]}, "run_times": {"this_property": ["r²SCAN single point with independent-particle optics (10 atoms, 256 k-points, 128-point k-mesh for the optics, 150 bands, k·p interpolation between the k-points): 2.3 min on 4 vCPUs (AMD EPYC)."]}}